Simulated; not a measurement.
{"formula": "CuIn4SbS8", "space_group": "R3m", "property": "electronic permittivity and Born charges", "method": {"name": "HSE06 perturbation theory, with the ions held, on the structure from r²SCAN", "program": "dft", "known_error": "In our tests of HSE06 on 19 crystals without moments, the electronic permittivity was typically 2% from the measured one, and at worst 35% too low."}, "notes": ["HSE06, or a U, can also open a gap in a crystal that is really a metal, and an insulator's response then doesn't apply to it.", "The indices and the reflectance, at normal incidence, hold well below the gap and above the vibrations, and the polarisability is by Clausius and Mossotti's relation. A single permittivity is a mean over directions, and the single index and the reflectance follow from the mean electronic permittivity. The principal indices are listed lowest first, and the birefringence is their spread.", "Tensors have x along a and y in the plane of a and b, and a Born tensor is that of the atom at its site's listed position, with a row for each direction of the field. An element's sites are numbered in the structure's order.", "The structure's stability wasn't tested in HSE06.", "The remaining notes are on the crystal's structure and ground state.", "The ground state's two gaps alone don't show whether spin–orbit coupling has inverted the bands.", "r²SCAN puts Cu's and Ag's filled d levels too high, so such a compound's gap is typically 0.6 to 1.1 eV too narrow, and can close."], "caution": "Some of these results are doubtful; see the notes after them.", "values": {"electronic_permittivity": 7.65, "refractive_index": 2.77, "principal_refractive_indices": [2.745, 2.745, 2.808], "birefringence": 0.063, "reflectance_below_the_gap": 0.22, "electronic_polarisability_Å3_per_formula_unit": 52.2, "electronic_permittivity_tensor": [[7.54, 0, 0], [0, 7.54, 0], [0, 0, 7.89]], "born_charges_e": [{"site": "Cu", "mean": 0.96, "tensor": [[1.06, 0, 0], [0, 1.06, 0], [0, 0, 0.76]]}, {"site": "In1", "mean": 3.48, "tensor": [[3.78, 0, 0], [0, 3.78, 0], [0, 0, 2.89]]}, {"site": "In2", "mean": 3.58, "tensor": [[3.87, -0.68, -0.52], [-0.68, 3.08, 0.3], [-0.63, 0.37, 3.79]]}, {"site": "Sb", "mean": 4.56, "tensor": [[4.23, 0, 0], [0, 4.23, 0], [0, 0, 5.23]]}, {"site": "S1", "mean": -2.53, "tensor": [[-2.1, 0, 0], [0, -2.1, 0], [0, 0, -3.39]]}, {"site": "S2", "mean": -2.16, "tensor": [[-2.05, 0, 0], [0, -2.05, 0], [0, 0, -2.39]]}, {"site": "S3", "mean": -2.28, "tensor": [[-2.45, 0.38, -0.6], [0.38, -2.01, 0.35], [-0.72, 0.41, -2.38]]}, {"site": "S4", "mean": -2.73, "tensor": [[-3.28, 0.69, 0.07], [0.69, -2.48, -0.04], [-0.18, 0.1, -2.44]]}]}, "structure": {"cell": {"a": 7.677, "c": 18.635}, "sites": [["Cu", "3a", 0, 0, 0], ["In", "3a", 0, 0, 0.2478], ["In", "9b", 0.1744, 0.8256, 0.4564], ["Sb", "3a", 0, 0, 0.6308], ["S", "3a", 0, 0, 0.3829], ["S", "3a", 0, 0, 0.8722], ["S", "9b", 0.1666, 0.8334, 0.7108], ["S", "9b", 0.1738, 0.8262, 0.201]], "relaxed_in": "r²SCAN", "starting_structure": "a calculated one from the Alexandria database"}, "ground_state": {"method": "r²SCAN", "program": "dft", "energy_above_hull_meV_per_atom": 39, "magnetic_order": "none"}, "notes_on_the_results": {"notes": ["The crystal has no gap in r²SCAN, and a separate run found one of 0.36 eV in HSE06. Band gap in HSE06, with spin–orbit coupling: 0.36 eV, against 0.36 eV without it. With it the least direct gap is 1.12 eV.", "Where the gap without exact exchange is narrow or closed, as it is here, HSE06's electronic permittivity can be far off."]}, "run_times": {"this_property": ["HSE06 single point (14 atoms, 3×3×3 k-mesh): 48 s on 16 vCPUs (Intel Xeon).", "HSE06 DFPT permittivity and Born charges with their ground state (14 atoms, 3×3×3 k-mesh, 8×8×8 k-mesh for the field's response in a reduced basis, 2×2×2 k-mesh for the exact exchange in that response): 16 min on 32 vCPUs (Intel Xeon).", "Together these used 8.7 vCPU-hours."]}}